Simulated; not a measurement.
{"formula": "Ra2PbCeO6", "space_group": "R-3", "property": "refractive index and optical absorption", "method": {"name": "r²SCAN by independent particles, moved to HSE06's gap, without excitons, local fields, phonons or spin–orbit coupling", "program": "dft", "known_error": "In our tests on 54 crystals with direct gaps over 1.2 eV, it missed the refractive index measured below the gap by 3% on average, while Abbe numbers were about a quarter too high, and absorption near the edge was often only half the measured."}, "notes": ["If p, d or f levels of Pb form a band edge, spin–orbit coupling mixes them, which can brighten a weak or forbidden transition, though not one that parity forbids. r²SCAN misplaces the f levels of Ce, so the transitions from or to them are unreliable.", "The onsets share the error of HSE06's gap. In our three tests on gaps that end in an empty f level, HSE06 without spin–orbit coupling lay 0 to 1.1 eV above the measured optical gap.", "Coordinates of k are in the reciprocal axes of the conventional cell.", "The remaining notes are on the crystal's structure and ground state.", "Nearly all the compounds of Ra from which the hull is built are copies of like elements' compounds, so a missing competing phase is likelier than usual.", "The gap in r²SCAN is typically 20 to 30% too narrow, by our tests.", "With spin–orbit coupling a gap in r²SCAN is usually too narrow, so it needn't be nearer the real one than the gap without."], "caution": "Some of these results are doubtful; see the notes after them.", "values": {"refractive_index_at_long_wavelengths": 2.13, "electronic_permittivity": 4.56, "refractive_index_at_589_nm": 2.21, "refractive_index_at_589_nm_by_polarisation": {"across c": 2.21, "along c": 2.2}, "birefringence_at_long_wavelengths": 0.006, "birefringence_at_589_nm": 0.006, "abbe_number": 20, "onset_of_direct_absorption_at_1_per_μm_eV": 3.76, "onset_above_band_gap_eV": 0.08, "onset_of_direct_absorption_at_10_per_μm_eV": 4.18, "direct_absorption_at_589_nm_per_μm": 0, "efficiency_of_an_ideal_solar_cell_0.5_μm_thick_by_direct_absorption_percent": 0.4}, "structure": {"cell": {"a": 6.223, "c": 15.201}, "sites": [["Ra", "6c", 0, 0, 0.2499], ["Pb", "3a", 0, 0, 0], ["Ce", "3b", 0, 0, 0.5], ["O", "18f", 0.0035, 0.4769, 0.7492]], "relaxed_in": "r²SCAN", "starting_structure": "a guess, made by putting other elements into another crystal's structure, with its cell estimated from like compounds, by learned potentials and a fit to DFT's volumes"}, "ground_state": {"method": "r²SCAN", "program": "dft", "energy_above_hull_meV_per_atom": 0, "magnetic_order": "none"}, "notes_on_the_results": {"notes": ["Every transition is moved up by 1.17 eV, which makes the least direct gap 3.68 eV, as in HSE06. That is also its band gap, to within 0.02 eV.", "The transition across r²SCAN's least direct gap, at the zone-boundary point k = (0, 0, 1.5), is forbidden or nearly so: its Kane energy 2|p|²/m is under 0.01 eV. No transition at that point up to 3.0 eV higher has a mean Kane energy of 1 eV.", "Up to 11 eV, the mean ε₂, smoothed by 0.1 eV, has peaks of 3.8 at 4.7 eV, 5.6 at 5.2 eV, 6.1 at 5.7 eV and 5.8 at 9.2 eV.", "Spin–orbit coupling, which is left out, narrows the least direct gap by 0.12 eV, and may move the onsets by as much."]}, "run_times": {"this_property": ["HSE06 single point with band energies (10 atoms, 4×4×4 k-mesh, bands at 3 k-points): 92 s on 16 vCPUs (AMD EPYC).", "r²SCAN single point with independent-particle optics, 2 runs (10 atoms, 98 k-points): 30 s (1 k-point for the optics, 40 empty bands) and 8.9 min (57 empty bands, k·p interpolation between the k-points) on 4 vCPUs (Intel Xeon).", "Together these used 62 vCPU-minutes."]}}